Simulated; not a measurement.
{"formula": "Na2Sn3F8", "space_group": "P1", "property": "relaxed structure and formation energy", "method": {"name": "r²SCAN", "program": "dft", "known_error": "On oxides and halides in our tests, it missed measured formation enthalpies by 0.07 eV per atom and volumes by 1% on average. Its competing phases and elements may have used any of our builds. Put on one zero, their energies agreed within 0.13 meV per atom in nine of ten, but about one magnetic run in fifty ended in another state."}, "notes": ["The values with spin–orbit coupling rest on a further run, with no atom moved. All the others leave it out.", "The hull is built from a list of measured and predicted phases of these elements, in the same method. Most of those were relaxed by a learned potential and then loosely by DFT, which in a few left the potential's cell as it was.", "A label such as Na1 counts that element's sites, in the structure's order.", "The formation energy is relative to bcc Na, grey Sn and F₂ molecules.", "Our list of phases has no other structure of this formula, so none was compared.", "The gap of a halide in r²SCAN is typically 25 to 35% too narrow, by our tests."], "structure": {"cell": {"a": 4.434, "b": 5.877, "c": 9.029, "alpha": 76.82, "beta": 80.81, "gamma": 86.52}, "sites": [["Na", "1a", 0, 0, 0], ["Na", "1a", 0.1915, 0.5728, 0.8044], ["Sn", "1a", 0.4407, 0.3808, 0.14], ["Sn", "1a", 0.631, 0.1359, 0.6701], ["Sn", "1a", 0.9173, 0.7377, 0.4162], ["F", "1a", 0.3775, 0.6976, 0.9917], ["F", "1a", 0.4468, 0.2236, 0.9519], ["F", "1a", 0.5101, 0.7271, 0.5638], ["F", "1a", 0.7064, 0.9121, 0.2322], ["F", "1a", 0.9078, 0.3926, 0.0517], ["F", "1a", 0.9153, 0.9011, 0.787], ["F", "1a", 0.9428, 0.0657, 0.4702], ["F", "1a", 0.9361, 0.3789, 0.6839]], "relaxed_in": "r²SCAN", "before_relaxation": {"source": "a calculated one from the Alexandria database", "space_group": "P1", "cell": {"a": 4.419, "b": 6.094, "c": 9.32, "alpha": 77.97, "beta": 79.17, "gamma": 86.98}, "sites": [["Na", "1a", 0, 0, 0], ["Na", "1a", 0.1986, 0.5897, 0.7972], ["Sn", "1a", 0.4207, 0.3923, 0.1295], ["Sn", "1a", 0.663, 0.1496, 0.6649], ["Sn", "1a", 0.9603, 0.7543, 0.414], ["F", "1a", 0.3892, 0.7023, 0.9854], ["F", "1a", 0.4607, 0.2266, 0.9437], ["F", "1a", 0.5411, 0.7442, 0.5659], ["F", "1a", 0.7347, 0.8938, 0.2348], ["F", "1a", 0.9169, 0.3962, 0.0498], ["F", "1a", 0.9551, 0.9255, 0.7782], ["F", "1a", 0.9765, 0.0868, 0.4576], ["F", "1a", 0.9792, 0.3978, 0.6648]]}}, "values": {"formation_energy_eV_per_atom": -2.549, "energy_above_hull_meV_per_atom": 66, "cohesive_energy_eV_per_atom": 4.01, "band_gap_eV": 3.41, "gap_is_direct": false, "least_direct_gap_eV": 3.5, "density_g_per_cm3": 4.07, "volume_Å3_per_atom": 17.39, "magnetic_order": "none", "formation_energy_with_spin_orbit_eV_per_atom": -2.542, "band_gap_with_spin_orbit_eV": 3.39, "least_direct_gap_with_spin_orbit_eV": 3.48, "dimensions_of_bonding": 3, "is_polar": true, "nearest_neighbours_Å": {"Sn–F": 2.04, "Na–F": 2.21}, "neighbours": {"Na1": "6 F (5 at 2.22 to 2.45 and 1 at 2.76 Å) [1 more F at 3.24 Å]", "Na2": "6 F at 2.21 to 2.49 Å [NaF₆ octahedron, uneven bonds, angles 65 to 110°]", "Sn1": "4 F (3 at 2.06 to 2.11 and 1 at 2.60 Å) [SnF₃ trigonal pyramid; 1 more F at 2.92 Å]", "Sn2 and Sn3": "4 F (3 at 2.04 to 2.19 and 1 at 2.70 to 2.83 Å) [SnF₃ trigonal pyramid; more F from 2.89 Å]", "F1 and F6": "1 Sn at 2.04 to 2.06 Å and 2 Na at 2.21 to 2.37 Å", "F2": "2 Sn at 2.11 and 2.70 Å and 3 Na (1 at 2.37, 1 at 2.49 and 1 at 2.76 Å)", "F3 and F4": "1 Sn at 2.06 to 2.07 Å and 1 Na at 2.25 to 2.41 Å", "F5": "2 Sn at 2.10 and 2.60 Å and 2 Na at 2.42 and 2.45 Å", "F7": "2 Sn at 2.11 and 2.19 Å (117° apart)", "F8": "2 Sn at 2.06 and 2.83 Å and 1 Na at 2.21 Å"}, "shortest_distances_of_other_pairs_Å": {"Na–Sn": 3.32, "Na–Na": 3.38, "Sn–Sn": 3.67}, "lowest_mixture_of_other_formulas": [{"formula": "NaSn2F5", "space_group": "P4_2/nbc", "share_of_atoms": 0.739, "formation_energy_eV_per_atom": -2.584, "structure_is_from": "the Materials Project"}, {"formula": "Na4Sn3F10", "space_group": "C2/c", "share_of_atoms": 0.262, "formation_energy_eV_per_atom": -2.701, "structure_is_from": "the Materials Project"}], "energy_above_that_mixture_meV_per_atom": 66}, "notes_on_the_results": {"notes": ["DFT reaches this structure both by itself and after a learned potential has taken the relaxation's first steps. No distortion of lower symmetry was looked for, except any that an order of spins or orbitals brings, so the crystal may be unstable against one.", "Through its 6 F, Na1 shares edges with 2 Na and 3 Sn, and corners with 3 Na (Na–F–Na 119 to 145°) and 3 Sn. Through its 6 F, Na2 shares a face with 1 Sn, edges with 2 Na, and corners with 1 Na (Na–F–Na 145°) and 6 Sn. Through its 4 F, Sn1 shares a face with 1 Na, edges with 2 Na, and corners with 2 Na and 3 Sn (Sn–F–Sn 141 to 158°). Through its 4 F, Sn2 shares an edge with 1 Na, and corners with 4 Na and 3 Sn (Sn–F–Sn 105 to 158°). Through its 4 F, Sn3 shares corners with 3 Na and 2 Sn (Sn–F–Sn 105 to 117°).", "No moments survive from a start with parallel spins.", "The band gap is indirect, from a point near k = (0.39, 0.29, 0.65) to the zone-boundary point k = (0.5, 0.5, 0). The least direct gap lies at a point near k = (0.49, −0.45, 0.09). Here k is in the reciprocal axes of the conventional cell."]}, "run_times": {"relaxation_and_ground_state": ["The learned potential PET-MAD, first guess at the structure, which DFT may not use (13 atoms): 15 s on 4 vCPUs (Intel Xeon).", "r²SCAN single point, 3 runs (13 atoms): from 16 s (32 k-points) to 47 s (48 k-points, spin-polarised) on 4 vCPUs (Intel Xeon), summing to 1.7 min.", "r²SCAN single point (13 atoms, 192 k-points): 23 s on 16 vCPUs (Intel Xeon).", "r²SCAN relaxation, 2 runs (13 atoms): 11 s (30 k-points, 7 steps) and 22 s (48 k-points, 8 steps) on 16 vCPUs (Intel Xeon).", "r²SCAN single point with band energies, 2 runs (13 atoms, 40 k-points): 7 s (bands at 153 k-points) and 10 s (bands at 60 k-points) on 16 vCPUs.", "r²SCAN single point with band energies (13 atoms, 40 k-points, bands at 45 k-points): 37 s on 4 vCPUs (Intel Xeon).", "r²SCAN+SOC single point with band energies (13 atoms, 32 k-points, bands at 15 k-points): 27 s on 16 vCPUs (Intel Xeon).", "Together these used 37 vCPU-minutes."]}}